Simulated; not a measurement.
{"formula": "Ba3In2O5Te", "space_group": "P4/mmm", "property": "quasiparticle band gap", "method": {"name": "G₀W₀ from HSE06, without phonons or spin–orbit coupling", "program": "dft", "known_error": "In our tests on six crystals whose gaps in r²SCAN are too narrow to start from, G₀W₀ from HSE06 without spin–orbit coupling was 0.1 to 0.5 eV wider than the measured gap."}, "notes": ["Spin–orbit coupling on In and Te can narrow the gap by tenths of an eV or more where their p or d states form a band edge, above all a degenerate one.", "The DFT code gives the quasiparticle levels, and our own scripts extrapolate them in plane waves and k-points and interpolate them onto a denser mesh of k-points."], "caution": "Some of these results are doubtful; see the notes after them.", "values": {"band_gap_eV": 1.53, "gap_type": "direct, or nearly so", "valence_top_at": "Γ", "conduction_bottom_at": "Γ", "least_direct_gap_eV": 1.53, "numerical_error_eV": 0.06, "quasiparticle_weight_at_valence_top": 0.8, "quasiparticle_weight_at_conduction_bottom": 0.83, "gap_between_the_same_states_in_HSE06_eV": 0.7, "gap_between_the_same_states_with_bare_exchange_eV": 6.1, "band_gap_with_spin_orbit_eV": null}, "structure": {"cell": {"a": 4.266, "c": 11.963}, "sites": [["Ba", "1a", 0, 0, 0], ["Ba", "2g", 0, 0, 0.3347], ["In", "2h", 0.5, 0.5, 0.1727], ["O", "1c", 0.5, 0.5, 0], ["O", "4i", 0, 0.5, 0.1942], ["Te", "1d", 0.5, 0.5, 0.5]], "relaxed_in": "r²SCAN", "starting_structure": "a calculated one, made by putting other elements into a structure from the Materials Project or the Crystallography Open Database and relaxing it with the learned potential PET-OMat"}, "ground_state": {"method": "r²SCAN", "program": "dft", "energy_above_hull_meV_per_atom": 0, "band_gap_eV": 0.25, "band_gap_with_spin_orbit_eV": 0.0, "magnetic_order": "none"}, "notes_on_the_results": {"notes": ["Other k-points, in another valley or along a flat band, lie so near an edge in energy that whether the gap is direct is too close to tell. Taken at face value, the valence band is 0.01 eV lower at Z than at Γ.", "On 72 k-points, with the screening and the empty bands cut off at 100 eV, G₀W₀'s gap is an unconverged 1.48 eV. Extrapolating the mesh, from 36 and 72 points, changes that by +0.02 eV. Extrapolating the basis, by runs with harder PAW files and cutoffs of up to 260 eV on a coarser mesh, and by a remainder that is fitted to higher cutoffs in small cells, changes it by +0.03 eV. The numerical error is about ±0.06 eV, mostly from the basis.", "The gap with spin–orbit coupling isn't given as a value. The coupling leaves r²SCAN with little or no gap. Adding its shifts all the same would leave 1.30 eV, which may be far out."]}, "run_times": {"this_property": ["G₀W₀@HSE06 quasiparticle energies with their ground state, 5 runs (11 atoms): from 37 s (4 k-points, 591 bands, 105 eV screening cutoff) to 2.5 min (4 k-points, 2,131 bands, 260 eV screening cutoff) on 16 vCPUs (Intel Xeon), summing to 6.4 min.", "G₀W₀@HSE06 quasiparticle energies with their ground state (11 atoms, 4 k-points, 545 bands, 100 eV screening cutoff): 54 s on 4 vCPUs (Intel Xeon).", "r²SCAN single point with band energies (11 atoms, 100 k-points, bands at 15 k-points): 22 s on 4 vCPUs (Intel Xeon).", "r²SCAN+SOC single point with band energies (11 atoms, 100 k-points, with a search for the band edges over many further k-points): 15 s on 16 vCPUs (Intel Xeon).", "Together these used 1.9 vCPU-hours."]}}